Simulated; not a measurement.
{"formula": "Mg2Si", "space_group": "Fm-3m", "property": "sound speeds, the Debye temperature, and rough estimates of the thermal conductivity", "method": {"name": "Christoffel's equation for sound, starting from the crystal as relaxed in AM05", "program": "VASP 6.6.1", "run_in": "AM05", "by_quantity": ["Debye temperature, longitudinal speed of sound, transverse speed of sound: AM05, from the elastic constants"], "in_general": "The elastic constants, from strained cells in the ground state's own method, give the speeds and the Debye temperature. Cahill's model gives the conductivity of a glass, and Slack's formula a rough one for the crystal, with no scattering calculated and the anharmonicity guessed from Poisson's ratio. In our test on 51 measured crystals, with r²SCAN's elastic constants, Slack's was typically off by a factor of 2.6, either way. The ground state's own program gives the stresses. Our own scripts fit the elastic constants to them, and apply the published formulas."}, "values": {"longitudinal_sound_speed_of_a_polycrystal_in_km/s": 7.64, "shear_sound_speed_of_a_polycrystal_in_km/s": 4.82, "Debye_mean_of_the_sound_speeds_in_km/s": 5.3, "highest_sound_speed_in_any_direction_in_km/s": 7.66, "lowest_sound_speed_in_any_direction_in_km/s": 4.8, "acoustic_impedance_of_a_polycrystal_in_MRayl": 15.3, "Debye_temperature_from_the_elastic_constants_in_K": 571, "least_lattice_thermal_conductivity_at_300_K_by_Cahill's_model_in_W/(m_K)": 1.04, "lattice_thermal_conductivity_at_300_K_by_Slack's_formula_in_W/(m_K)": 50.6}, "structure": {"cell": {"a": 6.329}, "sites": [["Mg", "8c", 0.25, 0.25, 0.25], ["Si", "4a", 0, 0, 0]], "relaxed_in": "AM05", "starting_structure": "a measured one from the Crystallography Open Database"}, "notes_on_the_results": {"notes": ["Sound, from the elastic constants by VASP's AM05: in a polycrystal 7.64 km/s lengthwise and 4.82 in shear, from a bulk modulus of 55.1 GPa, a shear modulus of 46.6 GPa and a density of 2.01 g/cm³. Its acoustic impedance is 15.3 MRayl.", "The three waves' speeds in km/s are 7.66, 4.80 and 4.80 along a. Over all directions they range from 4.80 to 7.66.", "Debye temperature: 571 K, from a mean speed of 5.30 km/s, which is over the single crystal's directions and weights the slowest waves most.", "Cahill's model gives 1.04 W/(m K) at 300 K for the conductivity that its lattice would have as a glass, which is roughly the least that it could have.", "Slack's formula gives 51 W/(m K) at 300 K, for 3 atoms in the primitive cell and a Grüneisen parameter of 1.18, which is only guessed from Poisson's ratio, 0.17. No scattering of phonons was calculated."]}, "run_times": {"this_calculation": ["The learned potential PET-OMat, finite-difference Hessian to precondition DFT's relaxation, 2 runs (3 atoms): 10 s each on 4 vCPUs (AMD EPYC).", "VASP, AM05 relaxation in a fixed cell for the elastic constants, 2 runs (3 atoms, 17×17×17 k-mesh, 2 steps): 89 s to 1.8 min each on 16 vCPUs (Intel Xeon).", "Together these used 53 vCPU-minutes."]}}